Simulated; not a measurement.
{"property": "migration barrier of a dopant or an impurity", "host": "ZnO", "host_structure": "wurtzite", "guest": "Pd", "defect": "interstitial Pd", "charge": 1, "unpaired_electrons": 1, "choice_of_charge": "A rough first look in r²SCAN tried the charges +2, +1 and 0. This one was taken as the lowest of those over part of the gap. It needn't be the stable one at a given Fermi level.", "definition": "The highest point of the lowest path that was found on which the guest can travel without end in at least one direction, counted from the defect's lowest form (a form is a relaxed local minimum), at a fixed charge and spin. As for diffusion in equilibrium, the path needn't pass through that form, though a guest that starts there has to get out of it first. The guest may take a host atom's site while that atom stays beside it (within 3.3 Å for the lowest form, unless the path has a lower one, and about 4.7 Å on the way, or 0.3 Å more in the larger cell). It leaves out the energy to form the defect, and any trapping at others.", "method": "Plane-wave PAW DFT in our DFT code, on the host's r²SCAN lattice, with the supercell fixed and all atoms free. Forms were relaxed from many starts and joined by climbing-image elastic bands, in r²SCAN at 420 eV, in 96 sites with one mean-value k-point. The search then went on from its low forms and hops in 300 sites with one mean-value k-point. In all it took 74 relaxations and 81 bands in r²SCAN. r²SCAN's barrier is from single points on the deciding structures, at 520 eV with 2×2×2 k-points. HSE06's adds to each of those the change from r²SCAN to HSE06 in the 96-site cell, where both relaxed the forms and the bands. HSE06 had no search of its own. The number of unpaired electrons was held, and a path on which it changes could be lower. A charged cell has a uniform background, and no correction, which would nearly cancel in a barrier. There is no zero-point, thermal, spin–orbit or added dispersion term.", "known_errors": "Against measured barriers of interstitials, r²SCAN missed 13 in covalent semiconductors, mostly silicon, by 0.11 eV on average (at worst 0.75 too low); 5 of H, Li and He in TiO₂, SnO₂ and In₂O₃ by 0.42 eV on average (at worst 1.15 too low); and 10 loosely measured ones, most in nitrides, by 0.43 eV on average (at worst 1.15 too low). HSE06 did about as well. None was of a halogen or in HfO₂, ZrO₂ or Al₂O₃, and a measured barrier can include trapping or be along a harder direction. The search can miss a lower form or path. A second one, with other random starts and twice the effort, moved 3 of 97 barriers by over 0.1 eV. VASP, on the same structures, came within 0.02 eV of 18 r²SCAN barriers of closed-shell defects in hosts with a gap, on average, and 0.11 at worst.", "migration_barrier_eV": {"r2SCAN": 0.48, "HSE06": 0.46}, "r2SCAN_barrier_is_for_travel": "within the (0 0 1) plane", "directions": {"about": "These are r²SCAN's as relaxed, and those by extent count from form A. Directions and planes are in the conventional cell, and stand for their equivalents, which together may span more dimensions than one path does. All but the lowest had a lighter search, and so are upper bounds.", "r2SCAN_barriers_by_extent_of_travel_eV": {"within the (0 0 1) plane": 0.48, "in all three dimensions": 0.58}}, "path": {"about": "Structures and energies here are r²SCAN's as relaxed, before the final single points, and energies count from form A. A letter stands for all of a form's copies by symmetry, and a hop may be taken either way. Up to five of the lowest forms are listed, with those on the path. Other atoms than those named may lie well off their sites.", "forms": {"A": {"r2SCAN_energy_eV": 0.0, "is": "Pd between the sites, with a displaced Zn atom 2.4 Å from it. Nearest to the guest are 2 O at 1.99 to 2.04 Å and 2 Zn at 2.36 to 2.47 Å."}, "B": {"r2SCAN_energy_eV": 0.03, "is": "Pd between the sites. Nearest to the guest are 2 O at 2.01 Å and 1 Zn at 2.36 Å."}, "C": {"r2SCAN_energy_eV": 0.06, "is": "Pd between the sites. Nearest to the guest are 2 O at 1.99 to 2.09 Å and 1 Zn at 2.37 Å."}, "D": {"r2SCAN_energy_eV": 0.27, "is": "Pd between the sites, with a displaced Zn atom 2.4 Å from it. Nearest to the guest are 2 O at 1.99 to 2.03 Å and 2 Zn at 2.39 to 2.47 Å."}, "E": {"r2SCAN_energy_eV": 0.3, "is": "Pd between the sites. Nearest to the guest are 4 O at 2.08 to 2.57 Å and 4 Zn at 2.39 to 2.60 Å."}}, "hops": [{"hop": 1, "between": ["A", "A"], "largest_moves": "Pd by 3.2 Å, Zn by 1.2 Å and Zn by 1.2 Å", "r2SCAN_energies_along_it_eV": [0.0, 0.21, 0.32, 0.48, 0.31, 0.19, 0.0], "is_the_highest": true, "its_moments_or_occupations_change_on_the_way": true}], "a_sequence_of_hops_that_repeats": [1], "at_the_highest_saddle": "Nearest to the guest are 2 O at 2.15 to 2.16 Å, 4 Zn at 2.43 to 2.63 Å and 4 O at 2.48 to 2.65 Å."}, "r2SCAN_as_relaxed_by_sites_in_the_supercell_eV": {"96": 0.53, "300": 0.48, "96, for the larger cell's form and saddle": 0.53}, "structures": {"about": "The cells are the host's r²SCAN ones. The atoms are those within 4.5 Å of the guest, in Å from it, as r²SCAN relaxed them. The saddle needn't lie beside the lowest form.", "space_group": "P6_3mc (186)", "conventional_cell_ang": [[3.235, 0.0, 0.0], [-1.618, 2.802, 0.0], [0.0, 0.0, 5.211]], "supercell_ang": [[0.0, 0.0, -15.634], [8.088, -14.008, 0.0], [-8.088, -14.008, 0.0]], "lowest_form": ["Pd 0.00 0.00 0.00", "O 0.73 -0.43 1.80", "O -1.04 0.60 -1.65", "Zn 1.18 -0.69 -1.92", "Zn -1.09 0.62 2.13", "Zn -0.91 2.43 -0.84", "Zn -2.56 -0.43 -0.84", "O -0.91 2.37 1.18", "O -2.51 -0.40 1.18", "O 2.55 0.57 -1.66", "O 0.77 -2.50 -1.66", "Zn 2.42 0.53 1.89", "Zn 0.74 -2.37 1.89", "Zn 2.34 2.36 -0.83", "Zn -0.88 -3.21 -0.83", "O 2.34 2.35 1.14", "O -0.87 -3.21 1.14", "O 0.73 3.30 -1.46", "O -2.50 -2.29 -1.46", "Zn -0.91 0.52 -3.60", "Zn 0.73 3.29 1.79", "Zn -2.49 -2.29 1.79", "O 0.82 -0.48 -3.96", "O 3.96 -0.42 1.15", "Zn 4.04 -0.43 -0.82", "O 2.34 -3.23 1.15", "Zn 2.39 -3.30 -0.82", "O -0.94 0.53 4.01", "O -2.53 3.33 -1.46", "O -4.15 0.51 -1.46", "Zn 0.76 -0.44 4.38"], "highest_saddle": ["Pd 0.00 0.00 0.00", "O -0.17 -1.70 1.31", "O 1.39 1.00 1.31", "Zn 1.59 1.00 -1.55", "Zn -0.07 -1.87 -1.55", "Zn -1.99 1.15 -0.91", "O -1.75 -0.80 -1.56", "O -0.19 1.91 -1.56", "O -1.98 1.14 1.13", "Zn 1.58 -0.91 1.90", "O 1.62 -0.94 -1.88", "Zn -1.89 -0.77 1.79", "Zn -0.27 2.02 1.79", "O 3.08 -1.78 1.03", "Zn 3.12 -1.80 -0.94", "Zn -3.39 -1.75 -0.91", "Zn -0.17 3.81 -0.91", "O -3.43 -1.74 1.06", "O -0.21 3.84 1.06", "Zn -0.19 -3.61 1.67", "Zn 3.04 1.97 1.67", "O -0.17 -3.74 -1.65", "O 3.15 2.02 -1.65", "Zn -1.84 -0.80 -3.59", "Zn -0.23 1.99 -3.59", "O 1.46 -0.84 3.83", "Zn 1.53 -0.88 -3.86", "O -0.23 1.99 3.74", "O -1.84 -0.80 3.74", "O -3.52 2.03 -1.60", "Zn -3.57 2.06 1.75"]}, "warnings_in_any_run_including_those_set_aside": {"cutoff_below_recommended": "The cutoff of 420 eV is below the recommended 500 eV.", "changed_orbitals": "An atom's p, d or f electrons moved to other orbitals or atoms between two SCF runs.", "lost_moment": "An atom or the cell lost its initial magnetic moment.", "changed_spin": "The magnetic moment of an atom or the cell changed by 0.1 Bohr magnetons between two SCF runs.", "neb_electronic_states": "The barrier may be based on energies from two different electronic states.", "neb_end_point": "The last end point is at least 0.064 eV higher than another geometry on the same side of the energy maximum, so the barrier from this end point is underestimated."}, "run_times": ["a first look at one charge, with several r²SCAN relaxations side by side, in our DFT code (97 atoms): 512 s on 16 vCPUs (AMD EPYC).", "a stretch of the search, which is many r²SCAN relaxations and elastic bands, in our DFT code, 2 runs (97 atoms): 6,137 to 6,184 s each on 16 vCPUs (AMD EPYC).", "r²SCAN single point, in our DFT code, 2 runs (97 atoms): 27 to 30 s each on 16 vCPUs (AMD EPYC).", "a stretch of the search, which is many r²SCAN relaxations and elastic bands, in our DFT code, 5 runs (301 atoms): 4,704 to 7,631 s each on 32 vCPUs (AMD EPYC, Intel Xeon).", "r²SCAN single point, at the higher cutoff and on the finer mesh, in our DFT code, 7 runs (301 atoms): 626 to 1,177 s each on 16 vCPUs (AMD EPYC).", "r²SCAN single point, at the higher cutoff and on the finer mesh, in our DFT code, 2 runs (301 atoms): 626 to 670 s each on 32 vCPUs (AMD EPYC).", "relaxations in r²SCAN and then in HSE06, in our DFT code, 3 runs (97 atoms): 297 to 330 s each on 16 vCPUs (AMD EPYC).", "elastic bands in r²SCAN and then in HSE06, with their ends' relaxations, in our DFT code, 4 runs (97 atoms): 1,166 to 1,797 s each on 16 vCPUs (AMD EPYC).", "elastic bands in r²SCAN and then in HSE06, with their ends' relaxations, in our DFT code (97 atoms): 1,383 s on 32 vCPUs (AMD EPYC).", "HSE06 single point, in our DFT code (97 atoms): 197 s on 16 vCPUs (AMD EPYC)."]}